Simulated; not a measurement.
{"defect": "a dangling bond on Si, backed by three O", "passivant": "F", "place": "3.2 Å into the amorphous SiO₂ from interface 2, strained Si₀.₅Ge₀.₅(001) under SiO₂", "stack": "SiO₂ on strained Si₀.₅Ge₀.₅(001)", "series": ["one dangling bond's passivants (at H113, a dangling bond on Si, backed by three O) in a stack of SiO₂ on strained Si₀.₅Ge₀.₅(001), by the passivant", "F on the dangling bonds in a stack of SiO₂ on strained Si₀.₅Ge₀.₅(001)", "F, at the dangling bond that H113 leaves in a stack of SiO₂ on Si(001) (model 3), and in stacks of the same bonding, by the channel's share of Ge"], "model": "The clean cell has 208 atoms and is 10.9 × 10.9 Å in the plane. It repeats 18 Å of Si₀.₅Ge₀.₅ and 12 Å of amorphous SiO₂, with no vacuum. In the plane the Si₀.₅Ge₀.₅ has r²SCAN's lattice constant of Si (a = 5.444 Å). The alloy is ordered, but its atoms that bond to the film's anions are all Si, and so are those that bear H. Its band edges are those of a 16-atom cell, which in r²SCAN lay within 0.06 eV (about 10% of the gap) of the mean of six random 64-atom ones. The film is one small, fully bonded network of about 2.2 g/cm³, which stands in for the glass. The channel's atoms with one, two and three bonds to O number 2, 5 and 2 at interface 1, and 2, 5 and 0 at interface 2. The cell has the bonds of a model of SiO₂ on Si(001). That is one of 48 networks that were annealed by switching bonds under a model of springs, with six H atoms on chosen sorts of site. The learned potential PET-MAD relaxed the lowest, and r²SCAN chose among eight for a low energy, a clean gap, a small field in the channel and a usual density. The cell was aged until 47 anneals and pushes with PET-MAD proposed nothing that r²SCAN put 0.01 eV lower. r²SCAN then relaxed its atoms and its period. A real interface has many local structures, and this is only one. The disorder of so small a cell leaves a built-in field of about 0.5 V/nm in the film, in HSE06, which shifts its levels with depth.", "method": "Plane-wave PAW DFT in our DFT code, with waves that fade out about a cutoff of 510 eV and end at 561, the one k-point (¼, ¼, ¼) and 0.01 eV of Gaussian smearing. The meta-GGA r²SCAN and the screened hybrid HSE06 each relaxed all the atoms, at a fixed lattice. The learned potential PET-MAD, which knows no charge, relaxed 22 starts of the bare defect and 40 with the passivant, and proposed their forms. Rough neutral single points, and then the relaxed states' orbitals, suggested which charges could be stable with the Fermi level between about -1.6 and 2.5 eV on HSE06's scale below. No charge past ±4 was tried, nor past ±2 in a cell that differs from the clean one only by an O atom or an added H. r²SCAN relaxed the likeliest forms, and any that were built by rule, with the charge +1, 0 or −1 when bare and 0 with the passivant. In each charge that the passivated one held, it also relaxed any new form among the lowest two that another learned potential found from those forms and 32 or more distortions. For the passivated defect that search had two rounds, whose starts and forms are counted together, repeats included. The second had more and other distortions, and handed up to twice as many forms to r²SCAN. HSE06 relaxed the lowest of them, and further starts. Each charge's lowest state was then solved again with a free spin and a search for lower electronic states. A charge counts only if it stays at the defect, and its periodic images are removed by this study's own solution of Komsa and Pasquarello's model for layered dielectrics. The single points are only of the charges that HSE06 holds. So small a cell can't show a shallow level. A layer's band edges are calculated apart, in the same functional on a k-mesh, and lined up by the potential at its inner atoms. They are the bulk material's, and lack a thin layer's confinement, though a monolayer's are those of the lone sheet. A crystal's have r²SCAN's shift from spin–orbit coupling, which nothing else has, and a glass's lie in the tails of its bands. No energy has vibrations or temperature.", "known_errors": "Against 10 measured activation energies of H₂'s reaction with dangling bonds and of the H's loss, with zero-point terms, HSE06 was 0.35 eV off on average (16% of their size). That missed our marks, but beat predicting no change between like cases. The others' mean misses were: HISS 0.36 eV (17%), r²SCAN 0.39 eV (18%). At the Si and Ge of a channel, its barriers counted from H₂ in the gas were on average 0.33 eV too low (21%), and its energies to free an H atom 0.48 eV too high (18%). Some of the measured barriers count from H₂ dissolved in the oxide, which could move that first error by 0.1 eV (6%) either way. Those are all in Si, SiGe, SiC or SiO₂, and no other material's, passivant's or step's energy was checked. r²SCAN's anharmonic X–H stretches were on average 2.6% from 12 measured ones, some of them on free surfaces. That failed our check, as it did no better between like cases than predicting no change. Against 10 measured levels of dangling bonds at Si and SiC under SiO₂, HSE06 was 0.58 eV off on average (28% of the gap). That failed our check, as it did no better between like cases than predicting no change. On Si its +1/0 levels were on average 0.31 eV too low (28%), and its 0/−1 levels 0.13 eV too high (12%). On SiC those of a C adatom over a second-layer C, which may not be the measured centre, were 2.01 eV too high (62%). Against 46 measured levels of main-group defects in bulk crystals, placed in the middle of such stacks' channels, HSE06 gave a value for 43, and was 0.13 eV off on average (7% of the gap). That missed our marks, but beat predicting no change between like cases. Against 24 measured levels of transition metals placed likewise, HSE06 was 0.18 eV off on average (13% of the gap). That passed our check. Against 9 measured levels in insulators, which are less surely assigned, HSE06 gave a value for 7, and was 0.54 eV off on average (8% of the insulator's calculated gap), mostly too low. That missed our marks, but beat predicting no change between like cases. Against 36 measured valence offsets at insulators, HSE06 was 0.73 eV off on average (36% of their size), mostly too low. That missed our marks, but beat predicting no change between like cases. HSE06's isotropic hyperfine couplings were a median of 22% from 9 measured ones. That missed our marks, but beat predicting no change between like cases. This stack's HSE06 barrier for electrons from Si₀.₅Ge₀.₅ into amorphous SiO₂, as a mean over its interfaces, is 0.70 eV (23%) under one laboratory's measurement. A 4×4 k-mesh moved r²SCAN's formation energies of seven defects by up to 0.03 eV (about 1%) in a stack on Si that is 12 Å wide, and a Si vacancy's by 0.18 eV (about 5%) in one of 11 Å. The search for forms had one round unless the method says two, and it can miss a lower one, above all in a glass. After one round, a harder search put some charge over 0.1 eV lower in r²SCAN in 18 of 70 random defects, by 0.55 eV on average (19% of those formation energies) and up to 1.3. After two, a third round did so in 8 of 50 others, by 0.47 eV on average (23% of those formation energies) and up to 1.0. A state with fewer than two unpaired electrons had our DFT code's light search for lower electronic states, and its standard one lowered none of 180 such states. In 139 defects, VASP's r²SCAN levels on the same structures differed by 0.02 eV on average (0.8% of the first layer's HSE06 gap). In 73 cases drawn at random, a wider search from another seed found a passivated form over 0.1 eV lower in r²SCAN for 21, by up to 3.44 eV (74% of its binding energy). In 69 cases, VASP's r²SCAN binding energy on the same structures differed by 0.03 eV on average (0.5%).", "notes": ["The stack was built round an H atom at this site, so a larger passivant may have less room than one that was there as the insulator grew.", "In each charge the search preferred forms in which the passivant stays as a cap on that atom. One with other bonds can be lower.", "The lone interstitial: In HSE06's charge −1 it brings the new bond Si136–F209.", "Bare: The defect may have further levels in its own layer's wider gap, since a charge whose orbital lies in the bands of Si₀.₅Ge₀.₅ can't be kept on it here.", "Bare: At a level outside the gap of Si₀.₅Ge₀.₅, one of the two charges would in time give its carrier to those bands. It stays at the defect here, since this thin cell's gap is wider or its own atoms hold it.", "With the passivant: No other charge was run, as no form had an orbital at the defect that could take one in that range. This cell can't show a shallow level.", "With the passivant: The defect may have further levels in its own layer's wider gap, since a charge whose orbital lies in the bands of Si₀.₅Ge₀.₅ can't be kept on it here."], "conventions": "Edges, levels and orbitals count from each functional's own valence edge of Si₀.₅Ge₀.₅, where that layer comes nearest to the bare defect, though a lone interstitial inside that layer counts from the edge at its own place. A built-in field makes that edge vary with depth, which moves any energy that changes the charge. A binding energy is what it takes to remove the passivant, and a reaction energy is negative where passivation gives energy off. An energy at an edge or at mid-gap has the Fermi level there in Si₀.₅Ge₀.₅, and each defect in its lowest held charge. Atoms keep their numbers in the clean stack, added ones follow those, and z runs across the layers. Each near atom is at its periodic image nearest the defect, so a bond may cross the cell's edge. An IAO charge is an atom's charge in our DFT code's intrinsic atomic orbitals.", "band_edges_eV": {"HSE06": {"Si₀.₅Ge₀.₅": {"valence": 0.0, "conduction": 0.74}, "amorphous SiO₂": {"valence": -4.48, "conduction": 2.99}}, "HISS": {"Si₀.₅Ge₀.₅": {"valence": 0.0, "conduction": 0.98}, "amorphous SiO₂": {"valence": -5.02, "conduction": 3.53}}, "TASK": {"Si₀.₅Ge₀.₅": {"valence": 0.0, "conduction": 0.72}, "amorphous SiO₂": {"valence": -4.24, "conduction": 4.25}}, "r²SCAN": {"Si₀.₅Ge₀.₅": {"valence": 0.0, "conduction": 0.42}, "amorphous SiO₂": {"valence": -3.85, "conduction": 2.51}}, "G₀W₀ from HSE06, in the bulk crystal, on HSE06's scale, with no like correction to the defect's levels": {"known_error": "G₀W₀'s edges aren't shown to be better than the hybrids'. It has no vertex terms or vibrations, its gap of Si is 1.41 eV, or 26% over the 1.12 measured at room temperature, and a start from r²SCAN made seven crystals' gaps 6 to 15% narrower.", "Si₀.₅Ge₀.₅": {"valence": -0.55, "conduction": 0.43}}}, "binding_energy_eV": {"against a free F atom": {"with both in charge 0": {"HSE06": 6.95, "HISS": 7.1, "r²SCAN": 7.04}, "at the valence edge": {"HSE06": 6.95, "HISS": 7.1, "r²SCAN": 7.04}, "at mid-gap": {"HSE06": 6.95, "HISS": 7.1, "r²SCAN": 7.04}, "at the conduction edge": {"HSE06": 6.95, "HISS": 7.1, "r²SCAN": 7.04}}, "against interstitial F, as found at one place 5.3 Å into the amorphous SiO₂": {"at the valence edge, where HSE06 gives that the charge −1": {"HSE06": 4.0, "r²SCAN": 3.58}, "at mid-gap, where HSE06 gives that the charge −1": {"HSE06": 3.63, "r²SCAN": 3.37}, "at the conduction edge, where HSE06 gives that the charge −1": {"HSE06": 3.26, "r²SCAN": 3.16}}}, "reaction_energy_at_mid-gap_eV": {"exchanging atoms with F₂ molecules": {"HSE06": -6.17, "HISS": -6.46, "r²SCAN": -6.18}, "from HF, giving off 1/2 H₂": {"HSE06": -3.27, "HISS": -3.42, "r²SCAN": -3.36}}, "effect on the gap of Si₀.₅Ge₀.₅": {"bare, it is neutral across the gap; with the passivant, it is neutral across the gap": ["HSE06", "HISS", "r²SCAN"]}, "lowest_held_charges_as_the_Fermi_level_rises_through_that_gap": {"bare": {"HSE06": ["0"], "HISS": ["0"], "TASK": ["0"], "r²SCAN": ["0"]}, "passivated": {"HSE06": ["0"], "HISS": ["0"], "r²SCAN": ["0"]}}, "charge_transition_levels_eV": {"bare": {"+1/0": {"HSE06": -0.44, "HISS": -0.28, "TASK": -0.66, "r²SCAN": -0.76}, "0/−1": {"HSE06": 0.96, "HISS": 1.35, "TASK": 1.12, "r²SCAN": 0.74}}, "passivated": "No deep level was found."}, "agreement_of_the_functionals": {"spread_of_the_binding_energy_at_mid-gap": "0.15 eV, or 2% of HSE06's binding energy", "all_give_the_reaction_with_the_elements_one_sign": true, "all_give_one_effect_on_the_gap": true}, "bare_at_mid-gap_in_HSE06": [{"charge": "0", "net_spin_moment_mu_B": 1, "atoms": [{"atom": "Si112", "bonds_angstrom": {"O195": 1.63, "O199": 1.636, "O151": 1.637}, "bond_angles_degrees": [106.3, 109.7, 111.7], "iao_charge": 1.4, "iao_charge_in_the_clean_stack": 1.59}], "largest_move_of_a_host_atom_angstrom": {"within 5 Å": 1.03, "beyond": 0.07}, "hirshfeld_spins": {"Si112": 0.63}, "hyperfine_couplings_MHz": [{"atom": "Si112", "isotope": "Si-29", "isotropic": -1135.4, "principal_values": [-1249.5, -1078.5, -1078.2]}, {"atom": "O151", "isotope": "O-17", "isotropic": -72.7, "principal_values": [-92.8, -63.1, -62.2]}, {"atom": "O199", "isotope": "O-17", "isotropic": -67.7, "principal_values": [-91.0, -56.7, -55.4]}, {"atom": "O195", "isotope": "O-17", "isotropic": -53.9, "principal_values": [-80.0, -41.4, -40.3]}], "localised_orbitals": [{"eV": -1.24, "spin": "up", "filling": 1.0, "share_on_the_near_atoms": 0.64, "largest_shares": {"Si112": 0.37, "O195": 0.07, "O199": 0.06}}], "included_correction_for_periodic_images_eV": 0.0}], "passivated_in_HSE06": [{"charge": "0", "net_spin_moment_mu_B": 0, "atoms": [{"atom": "F209", "bonds_angstrom": {"Si112": 1.575}, "iao_charge": -0.55}, {"atom": "Si112", "bonds_angstrom": {"F209": 1.575, "O195": 1.599, "O199": 1.606, "O151": 1.621}, "bond_angles_degrees": [107.0, 107.7, 108.2, 108.8, 111.3, 113.8], "iao_charge": 1.92, "iao_charge_in_the_clean_stack": 1.59}], "new_bonds_angstrom": {"Si112–F209": 1.58}, "largest_move_of_a_host_atom_angstrom": {"within 5 Å": 0.05, "beyond": 0.01}, "included_correction_for_periodic_images_eV": 0.0, "near_atoms_angstrom": {"F209": [0.36, 0.64, -0.29], "Si112": [-0.36, -0.64, 0.29], "O199": [-1.41, -0.12, 1.39], "O195": [-1.1, -1.39, -0.91], "O151": [0.77, -1.64, 0.88], "Si130": [2.06, -2.38, 0.25], "O143": [2.96, -1.22, -0.45], "Si129": [-2.36, 0.71, 2.41], "Si121": [-1.82, -1.96, -2.22], "O178": [0.65, 3.48, 1.19], "O164": [1.56, -3.48, -0.82], "O145": [-1.71, -0.88, -3.4], "O162": [-1.72, 3.53, 0.01], "O189": [-3.02, 2.01, 1.69], "O202": [2.91, 2.31, 1.62], "O154": [-1.52, 1.18, 3.7], "Si142": [-0.44, 4.4, 0.46], "O176": [-3.34, -2.28, -1.88], "O160": [-1.07, -3.33, 3.13]}}], "run_times": ["r²SCAN relaxation in our DFT code, 22 runs (207 to 209 atoms): 57 to 433 s each on 16 vCPUs (AMD EPYC, AMD EPYC 9755, Intel Xeon, Intel Xeon 6975P-C).", "search of the defect's forms with the learned potential PET-MAD, 5 runs (207 to 209 atoms): 162 to 427 s each on 16 vCPUs (AMD EPYC).", "r²SCAN single point with a search for lower states in our DFT code, 6 runs (207 to 209 atoms): 106 to 384 s each on 16 vCPUs (AMD EPYC, Intel Xeon).", "r²SCAN rough single points on the proposed forms in our DFT code, 9 runs (207 to 209 atoms): 37 to 396 s each on 16 vCPUs (AMD EPYC, Intel Xeon).", "HSE06 relaxation in our DFT code, 3 runs (208 to 209 atoms): 252 to 682 s each on 16 vCPUs (AMD EPYC, Intel Xeon).", "HSE06 single point with a search for lower states in our DFT code, 4 runs (207 to 208 atoms): 31 to 37 s each on one H200.", "HSE06 relaxation in our DFT code, 3 runs (207 atoms): 14 to 21 s each on one H200.", "HISS single point with a search for lower states in our DFT code, 3 runs (207 atoms): 53 to 61 s each on one H200.", "HISS single point with a search for lower states in our DFT code (208 atoms): 64 s on one H100.", "TASK single point with a search for lower states in our DFT code, 4 runs (207 to 208 atoms): 99 to 246 s each on 16 vCPUs (AMD EPYC, Intel Xeon).", "relaxations with a learned potential, and not DFT, 4 runs (208 to 209 atoms): 6 to 12 s each on one shared H100.", "HSE06 single point with a search for lower states in our DFT code, 2 runs (208 to 209 atoms): 544 to 1,147 s each on 32 vCPUs (AMD EPYC, Intel Xeon).", "HISS single point with a search for lower states in our DFT code (208 atoms): 1,002 s on 32 vCPUs (AMD EPYC 9755)."]}